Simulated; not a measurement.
{"formula": "Sr4In3Ge", "space_group": "Pmm2", "property": "relaxed structure and formation energy", "method": {"name": "r²SCAN", "program": "dft", "known_error": "On alloys and other crystals with few anions or none in our tests, it missed measured formation enthalpies by 0.05 eV per atom and volumes by 1.5% on average. Its competing phases and elements may have used any of our builds. Put on one zero, their energies agreed within 0.13 meV per atom in nine of ten, but about one magnetic run in fifty ended in another state."}, "notes": ["A learned potential took the relaxation's first steps, and DFT finished it. No distortion of lower symmetry was looked for, except any that an order of spins or orbitals brings, so the crystal may be unstable against one.", "The hull is built from a list of measured and predicted phases of these elements, in the same method. Most of those were relaxed by a learned potential and then loosely by DFT, which in a few left the potential's cell as it was.", "The states at the Fermi level are averaged over about 0.1 eV.", "A label such as Sr1 counts that element's sites, in the structure's order.", "The formation energy is relative to fcc Sr (ferromagnetic in r²SCAN, unlike the real metal; the moments lower that metal by about 8 meV per Sr atom), tetragonal In and diamond Ge.", "Our list of phases has no other structure of this formula, so none was compared."], "caution": "Some of these results are doubtful; see the notes after them.", "values": {"formation_energy_eV_per_atom": -0.595, "energy_above_hull_meV_per_atom": 22, "cohesive_energy_eV_per_atom": 2.88, "band_gap_eV": 0.0, "states_at_fermi_level_per_eV_per_atom": 0.27, "unenhanced_sommerfeld_coefficient_mJ_per_K2_per_mol_of_atoms": 0.64, "density_g_per_cm3": 4.65, "volume_Å3_per_atom": 34.27, "magnetic_order": "antiferromagnetic", "kind_of_order_is_decided_in_this_method": true, "net_moment_μB_per_formula_unit": 0.0, "dimensions_of_bonding": 3, "is_polar": true, "nearest_neighbours_Å": {"In–Ge": 2.89, "In–In": 2.96, "Sr–Ge": 3.39, "Sr–In": 3.42}, "neighbours": {"Sr1": "4 Ge at 3.42 Å, 3 In (2 at 3.43 and 1 at 3.58 Å) and 6 Sr (2 at 4.04 and 4 at 4.22 Å)", "Sr2": "7 In (4 at 3.45, 1 at 3.58 and 2 at 3.61 Å) and 6 Sr (4 at 4.33 and 2 at 4.40 Å)", "Sr3": "5 In (4 at 3.42 and 1 at 3.70 Å), 2 Ge at 3.44 Å and 6 Sr (2 at 4.04 and 4 at 4.33 Å)", "Sr4": "1 Ge at 3.39 Å, 6 In (4 at 3.47 and 2 at 3.67 Å) and 4 Sr at 4.22 Å", "In1 and In3": "2 In at 2.96 Å (104° apart) and 7 Sr at 3.45 to 3.70 Å", "In2": "2 Ge at 2.89 Å (108° apart) and 7 Sr (4 at 3.42, 2 at 3.43 and 1 at 3.58 Å)", "Ge": "2 In at 2.89 Å (108° apart) and 7 Sr (1 at 3.39, 4 at 3.42 and 2 at 3.44 Å)"}, "lowest_mixture_of_other_formulas": [{"formula": "Sr2Ge", "space_group": "Pnma", "share_of_atoms": 0.375, "formation_energy_eV_per_atom": -0.649, "structure_is_from": "the Materials Project"}, {"formula": "SrIn2", "space_group": "P6_3/mmc", "share_of_atoms": 0.375, "formation_energy_eV_per_atom": -0.621, "structure_is_from": "the Materials Project"}, {"formula": "SrIn", "space_group": "Fdd2", "share_of_atoms": 0.25, "formation_energy_eV_per_atom": -0.564, "structure_is_from": "the Materials Project"}], "energy_above_that_mixture_meV_per_atom": 22}, "structure": {"cell": {"a": 4.679, "b": 4.73, "c": 12.388}, "sites": [["Sr", "1a", 0, 0, 0], ["Sr", "1b", 0, 0.5, 0.4899], ["Sr", "1c", 0.5, 0, 0.2658], ["Sr", "1d", 0.5, 0.5, 0.7905], ["In", "1a", 0, 0, 0.7106], ["In", "1b", 0, 0.5, 0.201], ["In", "1c", 0.5, 0, 0.5641], ["Ge", "1d", 0.5, 0.5, 0.0638]], "relaxed_in": "r²SCAN", "before_relaxation": {"source": "a calculated one from the Alexandria database", "space_group": "Pmm2", "cell": {"a": 4.642, "b": 4.801, "c": 12.463}, "sites": [["Sr", "1a", 0, 0, 0], ["Sr", "1b", 0, 0.5, 0.4904], ["Sr", "1c", 0.5, 0, 0.2689], ["Sr", "1d", 0.5, 0.5, 0.7916], ["In", "1a", 0, 0, 0.7141], ["In", "1b", 0, 0.5, 0.2022], ["In", "1c", 0.5, 0, 0.5611], ["Ge", "1d", 0.5, 0.5, 0.0636]]}}, "notes_on_the_results": {"notes": ["The relaxed crystal is itself among the listed phases, one from Alexandria.", "Only some starts reach its moments, and DFT often gives such a metal moments that the real one lacks, so this one's may not be real.", "It has no gap, as the valence and conduction bands overlap, by at least 0.47 eV."]}, "run_times": {"relaxation_and_ground_state": ["The learned potential PET-MAD, first guess at the structure, which DFT may not use (8 atoms): 13 s on 4 vCPUs (AMD EPYC).", "r²SCAN single point, 8 runs (8 atoms): from 13 s (120 k-points, light settings) to 35 s (336 k-points) on 4 vCPUs (AMD EPYC), summing to 3.2 min.", "r²SCAN single point, 5 runs (16 atoms, spin-polarised): from 14 s (72 k-points, light settings) to 35 s (168 k-points) on 16 vCPUs (AMD EPYC), summing to 1.9 min.", "r²SCAN relaxation, 4 runs: from 13 s (8 atoms, 128 k-points, 5 steps) to 66 s (16 atoms, 168 k-points, spin-polarised, 6 steps) on 16 vCPUs (AMD EPYC), summing to 2.0 min.", "r²SCAN single point with band energies, 3 runs (16 atoms, 168 k-points, spin-polarised): from 41 s (bands at 17 k-points) to 81 s (bands at 102 k-points) on 16 vCPUs (AMD EPYC), summing to 2.8 min.", "Together these used 2.0 vCPU-hours."]}}